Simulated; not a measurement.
{"material": "amorphous SiO₂/largely crystalline HfO₂ with an oxide layer of 50% In and 50% Ti", "family": "dipole layers between amorphous silica and largely crystalline hafnia", "design": {"dopant": "In", "codopant": "Ti", "share": 50}, "added_cations_1e14_per_cm2": {"In": 3.63, "Ti": 3.63}, "method": "Learned potentials made this structure. NEP89 quenched the two films, and PET-MAD relaxed them, and then, with every mass set to 25 u, melted the middle of the stack at 5000 K, held it at 3200 K for 4.5 ps, cooled it to 1400 K in 9 ps and then to 100 K, and relaxed it. r²SCAN at 500 eV (PAW, Γ point, dipole correction) then relaxed it for up to 12 steps, towards 0.12 eV/Å. Atoms tagged 0 stayed where the potentials put them, and those tagged 2 moved as one body. The undoped stacks' and crystalline oxides' values were calculated beforehand in the DFT code, with the same PAW files. A threshold shift is the vacuum step of a blank, which is the same stack with a layer of HfO₂, less this stack's.", "check_against_measurements": "This method missed its check: for six elements, differences between mean shifts were 0.32 V off, where 0.25 was allowed and predicting no change gives 0.44. That supports a large change's direction, and not its size. The other quantities are unchecked. No measured shift was compared for In. Measured with Ti alone, in other stacks: about +0.25 V for 1 nm of its oxide (Maeng et al., Applied Physics Letters 96, 082905, 2010).", "limits": "There is no silicon channel, gate metal or fixed charge, and the layer was put at the interface by hand. The potentials have no explicit long-range electrostatics. PET-MAD's energies favour large dipoles more than r²SCAN's do, so it probably exaggerates differences between layers. The slab's free faces can set its gap. The melt's height is fixed by an assumed volume for each oxide, which the added thickness mostly repeats.", "note": "This is one small glass. Its step scatters from glass to glass by 0.6 to 1.2 V, depending on the layer, so only the mean of many is a prediction. A state's shares are as the DFT code divides it among the atoms, and another division would give other shares.", "zero_of_the_shifts": "The blank only adds HfO₂ to HfO₂, which should shift nothing, yet its vacuum step lies 0.26 ± 0.05 V from that of the stack with no layer, for an unknown cause. So the zero of these shifts is unsure by about that much, and those from the blank were mostly more negative than the measured ones. This layer's mean shift is negative from the blank and positive from the stack with no layer, so the calculation doesn't show which way it moves a threshold.", "threshold_shift_of_all_cells_V": {"mean": -0.048, "standard_error": 0.059, "cells": 126, "mean_from_the_stack_with_no_layer": 0.223}, "r2SCAN": {"vacuum_step_hafnia_less_silica_eV": -1.866, "slab_gap_eV": 2.791, "highest_filled_state_shares": {"O": 0.95, "Si": 0.0, "Hf": 0.03, "Ti": 0.01, "In": 0.01}, "lowest_empty_state_shares": {"O": 0.19, "Si": 0.0, "Hf": 0.02, "Ti": 0.79, "In": 0.0}, "threshold_shift_V": -0.057, "largest_force_left_eV_per_angstrom": 0.085, "dopants": {"In": {"effective_coordination_number": 4.32, "oxygen_bond_angstrom": 2.081, "share_of_its_oxygens_on_Si": 0.38, "share_of_its_oxygens_on_Hf": 0.56}, "Ti": {"effective_coordination_number": 4.02, "oxygen_bond_angstrom": 1.86, "share_of_its_oxygens_on_Si": 0.28, "share_of_its_oxygens_on_Hf": 0.67}}, "Si_O_Si_bridges": 43, "oxygens_on_one_Si": 10, "O_O_bonds": 0}, "structure_from_the_learned_potentials": {"cell_angstrom": [10.5, 10.5, 29.0], "elements": "O O O O O Si O Si O O O O Si O Si O Si O Si O O O O Si O Si Si Si O Si O O O Si O Si Si O Si Si O O Si O O Si O Si O O O O O O O Si Si O O O O Si O O O O O O Si O O Si O O O O Hf O Hf Hf Hf Hf O O O O O O O Hf O O O O O O Hf O Hf Hf O O O O O O Hf O O O O Hf O Hf O O O Hf O Hf O O O O Hf O O O O O Hf Hf Hf O O Hf Hf O O Hf O Hf Hf Hf O O O O Ti In O O In O Ti In Ti O O O In Ti O O O O", "tags": "1110100010101001100111111110100100011111110100100011001110100000010000101121112222212122212111212212111121221121212122222211221222121111121121121111111111111111111111", "positions_angstrom": [[3.438, 2.139, 9.788], [2.484, 7.751, 9.976], [4.891, 4.091, 12.485], [7.817, 4.798, 8.054], [10.228, 5.485, 12.514], [1.522, 1.25, 6.303], [5.402, 3.393, 7.797], [4.64, 0.647, 6.434], [6.479, 8.775, 11.14], [2.52, 8.545, 5.483], [4.341, 4.723, 9.844], [1.077, 5.396, 6.784], [4.192, 0.747, 9.428], [9.558, 6.74, 8.015], [8.636, 4.002, 6.898], [9.384, 1.087, 9.389], [2.683, 7.639, 11.586], [3.071, 0.876, 6.189], [10.462, 2.067, 8.657], [3.573, 8.798, 12.248], [8.122, 4.101, 16.17], [7.578, 6.891, 9.671], [5.747, 10.346, 13.174], [9.33, 4.34, 11.72], [10.159, 8.405, 14.81], [7.312, 5.676, 13.487], [6.245, 10.299, 11.627], [1.106, 8.886, 6.201], [8.91, 2.874, 11.17], [4.436, 5.568, 5.802], [0.708, 10.421, 5.74], [0.811, 2.756, 9.874], [4.964, 9.688, 5.801], [10.241, 6.297, 6.596], [1.336, 2.779, 5.698], [7.449, 7.507, 11.154], [3.848, 4.772, 11.4], [7.584, 0.639, 11.366], [2.169, 2.528, 10.731], [8.986, 1.277, 10.971], [3.51, 6.27, 11.86], [9.303, 5.11, 10.261], [2.011, 4.146, 6.33], [10.074, 0.595, 11.96], [1.316, 8.785, 7.827], [4.153, 4.334, 8.282], [2.007, 1.453, 11.943], [5.995, 3.208, 6.273], [0.04, 7.7, 5.818], [4.352, 5.691, 7.423], [1.226, 7.702, 12.316], [8.916, 7.902, 11.777], [7.597, 3.036, 6.167], [9.241, 5.176, 5.928], [2.969, 10.206, 9.368], [0.674, 1.369, 12.885], [4.925, 4.101, 14.133], [9.753, 3.099, 7.639], [8.39, 6.62, 14.203], [5.626, 4.54, 5.408], [3.855, 8.33, 7.722], [4.02, 8.399, 6.092], [4.667, 7.1, 5.356], [5.421, 1.825, 5.669], [1.115, 1.322, 7.848], [5.153, 0.446, 10.652], [2.792, 3.655, 7.683], [5.012, 0.698, 8.019], [2.661, 8.774, 8.744], [3.067, 4.83, 5.288], [2.466, 3.948, 11.422], [8.626, 5.834, 8.984], [3.976, 0.398, 15.065], [8.191, 0.389, 14.785], [2.264, 2.027, 23.711], [7.431, 4.47, 18.511], [7.595, 6.508, 19.145], [6.43, 10.2, 16.985], [7.514, 8.425, 23.284], [2.262, 5.839, 22.188], [0.513, 8.426, 23.286], [0.514, 3.174, 23.286], [7.514, 6.952, 21.896], [7.697, 1.88, 18.238], [0.513, 9.676, 21.701], [3.846, 1.094, 17.681], [0.514, 1.703, 21.896], [5.764, 7.28, 23.71], [0.514, 4.426, 21.703], [4.005, 1.564, 19.532], [9.261, 9.719, 23.657], [4.23, 8.316, 17.733], [5.759, 5.952, 20.031], [1.09, 8.377, 18.838], [9.262, 2.027, 23.709], [9.349, 10.011, 17.571], [4.014, 8.425, 23.287], [7.512, 1.702, 21.895], [4.141, 9.134, 14.099], [5.763, 5.838, 22.188], [9.33, 6.806, 17.883], [2.141, 0.727, 20.049], [9.202, 0.192, 20.049], [1.768, 6.398, 17.268], [2.263, 7.278, 23.712], [8.115, 4.31, 12.985], [5.762, 0.589, 22.185], [9.263, 7.278, 23.711], [6.007, 0.825, 19.987], [2.308, 5.816, 20.014], [4.011, 4.424, 21.705], [0.545, 6.398, 19.054], [7.513, 9.676, 21.7], [4.103, 4.879, 19.464], [4.011, 9.675, 21.702], [0.315, 4.389, 18.475], [2.261, 9.72, 23.66], [2.262, 0.59, 22.186], [0.514, 6.953, 21.897], [9.263, 0.59, 22.185], [5.763, 2.029, 23.71], [5.762, 4.47, 23.662], [7.022, 8.42, 18.789], [9.301, 6.122, 20.153], [7.513, 3.174, 23.286], [4.013, 1.702, 21.897], [2.783, 3.23, 19.47], [4.013, 6.951, 21.9], [7.511, 4.426, 21.703], [2.26, 4.469, 23.663], [0.796, 3.031, 19.933], [9.263, 5.839, 22.187], [7.623, 10.344, 18.735], [0.887, 0.609, 14.299], [9.215, 3.079, 20.008], [2.387, 8.313, 17.082], [9.868, 10.445, 15.567], [9.263, 4.468, 23.659], [5.265, 3.219, 19.757], [0.415, 10.312, 19.035], [5.764, 9.72, 23.659], [7.227, 2.824, 19.984], [9.252, 3.115, 17.727], [4.013, 3.174, 23.287], [5.559, 2.837, 14.933], [4.75, 4.738, 17.528], [6.139, 5.24, 14.549], [6.766, 6.398, 12.156], [2.699, 1.079, 16.266], [9.524, 6.754, 15.918], [3.579, 4.753, 14.654], [0.156, 5.081, 15.408], [2.106, 4.746, 16.001], [1.481, 10.234, 16.986], [5.873, 8.41, 17.001], [9.502, 3.518, 14.653], [6.444, 4.819, 16.792], [5.586, 8.32, 15.228], [0.126, 2.901, 13.094], [0.289, 1.779, 18.492], [6.213, 0.849, 15.052], [10.109, 7.287, 12.975], [2.166, 2.713, 16.183], [9.809, 2.045, 16.129], [6.761, 6.568, 17.079], [2.724, 8.28, 15.176]]}, "structure_after_r2SCAN": {"cell_angstrom": [10.5, 10.5, 29.0], "elements": "O O O O O Si O Si O O O O Si O Si O Si O Si O O O O Si O Si Si Si O Si O O O Si O Si Si O Si Si O O Si O O Si O Si O O O O O O O Si Si O O O O Si O O O O O O Si O O Si O O O O Hf O Hf Hf Hf Hf O O O O O O O Hf O O O O O O Hf O Hf Hf O O O O O O Hf O O O O Hf O Hf O O O Hf O Hf O O O O Hf O O O O O Hf Hf Hf O O Hf Hf O O Hf O Hf Hf Hf O O O O Ti In O O In O Ti In Ti O O O In Ti O O O O", "tags": "1110100010101001100111111110100100011111110100100011001110100000010000101121112222212122212111212212111121221121212122222211221222121111121121121111111111111111111111", "positions_angstrom": [[3.435, 2.166, 9.717], [2.489, 7.702, 9.926], [4.947, 4.089, 12.403], [7.817, 4.798, 8.054], [10.242, 5.496, 12.467], [1.522, 1.25, 6.303], [5.402, 3.393, 7.797], [4.64, 0.647, 6.434], [6.466, 8.816, 11.001], [2.52, 8.545, 5.483], [4.344, 4.74, 9.831], [1.077, 5.396, 6.784], [4.183, 0.762, 9.412], [9.558, 6.74, 8.015], [8.636, 4.002, 6.898], [9.398, 1.075, 9.376], [2.695, 7.625, 11.527], [3.071, 0.876, 6.189], [10.462, 2.067, 8.657], [3.583, 8.81, 12.14], [8.162, 4.085, 15.986], [7.546, 6.864, 9.638], [5.803, 10.316, 13.1], [9.34, 4.362, 11.662], [10.19, 8.429, 14.638], [7.315, 5.724, 13.402], [6.259, 10.322, 11.548], [1.106, 8.886, 6.201], [8.941, 2.874, 11.16], [4.436, 5.568, 5.802], [0.708, 10.421, 5.74], [0.808, 2.776, 9.862], [4.964, 9.688, 5.801], [10.241, 6.297, 6.596], [1.336, 2.779, 5.698], [7.42, 7.542, 11.085], [3.855, 4.775, 11.378], [7.604, 0.65, 11.32], [2.185, 2.54, 10.681], [9.009, 1.28, 10.951], [3.51, 6.265, 11.858], [9.338, 5.112, 10.218], [2.011, 4.146, 6.33], [10.097, 0.594, 11.937], [1.316, 8.785, 7.827], [4.153, 4.334, 8.282], [2.053, 1.415, 11.848], [5.995, 3.208, 6.273], [0.04, 7.7, 5.818], [4.352, 5.691, 7.423], [1.231, 7.709, 12.229], [8.896, 7.925, 11.681], [7.597, 3.036, 6.167], [9.241, 5.176, 5.928], [2.979, 10.194, 9.39], [0.74, 1.369, 12.807], [4.954, 4.114, 14.044], [9.753, 3.099, 7.639], [8.403, 6.658, 14.105], [5.626, 4.54, 5.408], [3.855, 8.33, 7.722], [4.02, 8.399, 6.092], [4.667, 7.1, 5.356], [5.421, 1.825, 5.669], [1.115, 1.322, 7.848], [5.15, 0.527, 10.646], [2.792, 3.655, 7.683], [5.012, 0.698, 8.019], [2.661, 8.774, 8.744], [3.067, 4.83, 5.288], [2.485, 3.935, 11.415], [8.626, 5.834, 8.984], [4.034, 0.413, 14.9], [8.23, 0.401, 14.611], [2.345, 2.013, 23.491], [7.501, 4.462, 18.317], [7.66, 6.494, 18.958], [6.497, 10.173, 16.801], [7.595, 8.41, 23.064], [2.343, 5.824, 21.969], [0.594, 8.411, 23.067], [0.595, 3.16, 23.066], [7.595, 6.937, 21.676], [7.777, 1.868, 18.038], [0.594, 9.662, 21.482], [3.925, 1.085, 17.47], [0.595, 1.689, 21.677], [5.846, 7.265, 23.49], [0.595, 4.412, 21.484], [4.088, 1.549, 19.313], [9.342, 9.704, 23.438], [4.307, 8.296, 17.585], [5.827, 5.94, 19.828], [1.164, 8.376, 18.688], [9.343, 2.013, 23.49], [9.416, 9.99, 17.382], [4.095, 8.41, 23.068], [7.593, 1.687, 21.676], [4.185, 9.134, 13.974], [5.844, 5.824, 21.968], [9.398, 6.841, 17.724], [2.237, 0.704, 19.837], [9.27, 0.199, 19.845], [1.806, 6.428, 17.092], [2.344, 7.263, 23.493], [8.1, 4.363, 12.875], [5.843, 0.574, 21.966], [9.344, 7.263, 23.492], [6.085, 0.804, 19.775], [2.378, 5.792, 19.812], [4.092, 4.41, 21.485], [0.609, 6.409, 18.892], [7.594, 9.661, 21.481], [4.18, 4.862, 19.255], [4.092, 9.66, 21.483], [0.417, 4.4, 18.252], [2.342, 9.705, 23.441], [2.344, 0.575, 21.967], [0.595, 6.938, 21.677], [9.344, 0.575, 21.965], [5.844, 2.014, 23.491], [5.844, 4.456, 23.443], [7.092, 8.408, 18.612], [9.369, 6.088, 19.952], [7.594, 3.159, 23.067], [4.094, 1.688, 21.678], [2.868, 3.215, 19.242], [4.094, 6.936, 21.68], [7.592, 4.411, 21.483], [2.341, 4.455, 23.444], [0.881, 3.048, 19.711], [9.344, 5.824, 21.968], [7.692, 10.321, 18.538], [0.988, 0.614, 14.218], [9.292, 3.11, 19.783], [2.462, 8.325, 16.948], [9.898, 10.46, 15.403], [9.344, 4.453, 23.44], [5.351, 3.212, 19.536], [0.495, 10.314, 18.848], [5.845, 9.705, 23.44], [7.305, 2.806, 19.772], [9.321, 3.132, 17.539], [4.094, 3.159, 23.068], [5.601, 2.867, 14.856], [4.798, 4.743, 17.325], [6.158, 5.263, 14.467], [6.716, 6.479, 12.117], [2.731, 1.073, 16.079], [9.607, 6.77, 15.77], [3.598, 4.77, 14.519], [0.191, 5.075, 15.295], [2.134, 4.745, 15.875], [1.554, 10.234, 16.859], [5.936, 8.376, 16.824], [9.552, 3.532, 14.501], [6.501, 4.809, 16.61], [5.625, 8.26, 15.066], [0.23, 2.909, 13.0], [0.362, 1.78, 18.309], [6.259, 0.873, 14.939], [10.109, 7.321, 12.869], [2.224, 2.714, 16.029], [9.857, 2.04, 15.958], [6.829, 6.561, 16.909], [2.746, 8.318, 15.04]]}, "run_times": ["melt and quench of 2 cells with the learned potential PET-MAD, 64 runs (166 atoms): 2,006 to 6,057 s each on 4 vCPUs (AMD EPYC, Intel Xeon).", "r²SCAN relaxation, 127 runs (166 atoms): 87 to 971 s each on 16 vCPUs (AMD EPYC, Intel Xeon).", "HSE06 single point, 4 runs (166 atoms): 554 to 1,938 s each on 16 vCPUs (AMD EPYC, Intel Xeon)."]}